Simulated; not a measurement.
{"material": "amorphous SiO₂/largely crystalline HfO₂ with an oxide layer of 50% Dy and 50% Ge", "family": "dipole layers between amorphous silica and largely crystalline hafnia", "design": {"dopant": "Ge", "codopant": "Dy", "share": 50}, "added_cations_1e14_per_cm2": {"Dy": 3.63, "Ge": 3.63}, "method": "Learned potentials made this structure. NEP89 quenched the two films, and PET-MAD relaxed them, and then, with every mass set to 25 u, melted the middle of the stack at 5000 K, held it at 3200 K for 4.5 ps, cooled it to 1400 K in 9 ps and then to 100 K, and relaxed it. r²SCAN in our DFT code at 500 eV (PAW, Γ point, dipole correction) then relaxed it for up to 12 steps, towards 0.12 eV/Å. Atoms tagged 0 stayed where the potentials put them, and those tagged 2 moved as one body. The undoped stacks' and crystalline oxides' values were calculated beforehand in our DFT code, with the same PAW files. A threshold shift is the vacuum step of a blank, which is the same stack with a layer of HfO₂, less this stack's. The learned potential is poor for open 4f shells, so it melted Y in place of Dy, and only the DFT relaxation tells the two apart. There Dy is trivalent, with its 4f electrons held in the core, so their levels are left out of the gap.", "check_against_measurements": "This method missed its check: for six elements, differences between mean shifts were 0.32 V off, where 0.25 was allowed and predicting no change gives 0.44. That supports a large change's direction, and not its size. The other quantities are unchecked. Measured with Dy alone, in other stacks: about −0.25 V from a 1 nm cap, of which an unknown share reached the interface (Van Elshocht et al., Journal of Vacuum Science and Technology B 27, 209, 2009). No measured shift was compared for Ge.", "limits": "There is no silicon channel, gate metal or fixed charge, and the layer was put at the interface by hand. The potentials have no explicit long-range electrostatics. PET-MAD's energies favour large dipoles more than r²SCAN's do, so it probably exaggerates differences between layers. The slab's free faces can set its gap. The melt's height is fixed by an assumed volume for each oxide, which the added thickness mostly repeats.", "note": "This is one small glass. Its step scatters from glass to glass by 0.6 to 1.2 V, depending on the layer, so only the mean of many is a prediction. A state's shares are as our DFT code divides it among the atoms, and another division would give other shares.", "caution": "Some of these results are doubtful; see the notes after them.", "zero_of_the_shifts": "The blank only adds HfO₂ to HfO₂, which should shift nothing, yet its vacuum step lies 0.26 ± 0.05 V from that of the stack with no layer, for an unknown cause. So the zero of these shifts is unsure by about that much, and those from the blank were mostly more negative than the measured ones. This layer's mean shift is negative from the blank and positive from the stack with no layer, so the calculation doesn't show which way it moves a threshold.", "threshold_shift_of_all_cells_V": {"mean": -0.188, "standard_error": 0.068, "cells": 127, "mean_from_the_stack_with_no_layer": 0.074}, "r2SCAN": {"vacuum_step_hafnia_less_silica_eV": -1.212, "slab_gap_eV": 4.306, "highest_filled_state_shares": {"O": 0.95, "Si": 0.0, "Hf": 0.04, "Dy": 0.0, "Ge": 0.01}, "lowest_empty_state_shares": {"O": 0.61, "Si": 0.04, "Hf": 0.11, "Dy": 0.08, "Ge": 0.16}, "threshold_shift_V": 0.185, "largest_force_left_eV_per_angstrom": 0.088, "dopants": {"Dy": {"effective_coordination_number": 5.28, "oxygen_bond_angstrom": 2.274, "share_of_its_oxygens_on_Si": 0.29, "share_of_its_oxygens_on_Hf": 0.53}, "Ge": {"effective_coordination_number": 3.85, "oxygen_bond_angstrom": 1.76, "share_of_its_oxygens_on_Si": 0.07, "share_of_its_oxygens_on_Hf": 0.64}}, "Si_O_Si_bridges": 46, "oxygens_on_one_Si": 4, "O_O_bonds": 0}, "structure_from_the_learned_potentials": {"cell_angstrom": [10.5, 10.5, 29.0], "elements": "O Si O Si O O O O O O Si O Si O O O O Si O Si O O O Si O O Si O O O O Si Si Si O O Si O Si O O O O O O O Si Si Si O Si O Si Si O Si O O O O Si O Si Si O O O O O O Si O O Hf O O O O O O O Hf O O Hf O O Hf Hf Hf Hf O O O O O Hf O O O O O Hf O Hf Hf Hf O Hf O Hf Hf O O O Hf O Hf Hf O O O O Hf O O O O O O Hf O O Hf O O Hf O O Hf Hf O O O O O Dy O O Ge O O O O O O Dy O Ge Dy O O Dy Ge Ge O", "tags": "1000110001011011010110111001100111110001110011100010011110000100000001001121121222111222111222112121122121211221121121122122122221122211211222111111111111111111111111", "positions_angstrom": [[1.187, 3.915, 9.611], [8.499, 0.38, 6.354], [6.005, 5.307, 7.946], [9.253, 5.872, 6.889], [6.29, 2.096, 12.008], [7.027, 3.417, 9.78], [2.183, 1.842, 8.135], [8.112, 10.235, 7.797], [0.698, 2.908, 6.215], [6.204, 9.018, 9.248], [9.8, 2.844, 7.062], [9.286, 5.52, 10.546], [1.01, 2.309, 9.182], [5.594, 0.103, 7.328], [2.869, 3.708, 11.797], [8.53, 1.22, 11.071], [1.512, 9.627, 7.804], [6.385, 8.44, 10.738], [10.091, 1.973, 8.398], [8.932, 6.929, 9.791], [4.607, 4.296, 9.932], [7.318, 10.379, 5.342], [6.422, 0.995, 9.609], [4.073, 4.769, 11.428], [7.956, 0.619, 13.527], [7.854, 5.862, 6.057], [1.434, 7.113, 6.04], [9.888, 9.585, 12.295], [2.945, 8.39, 9.699], [1.994, 0.681, 5.774], [9.397, 4.352, 7.428], [0.222, 8.233, 11.782], [8.487, 10.423, 12.115], [1.393, 3.494, 11.202], [6.88, 2.714, 14.564], [4.885, 8.174, 11.405], [5.011, 2.874, 6.139], [5.503, 6.865, 5.839], [4.252, 7.87, 5.847], [7.438, 7.211, 10.436], [1.875, 8.338, 11.921], [1.11, 1.887, 10.781], [9.069, 6.907, 8.153], [4.816, 9.271, 5.131], [10.082, 8.006, 10.279], [3.246, 6.18, 11.23], [6.554, 1.551, 13.514], [2.5, 8.381, 8.195], [2.096, 2.129, 6.53], [8.59, 2.023, 6.332], [3.27, 7.784, 11.144], [5.71, 4.23, 5.558], [5.738, 3.947, 8.823], [9.659, 5.409, 12.121], [8.586, 4.946, 13.231], [7.137, 2.011, 10.614], [0.342, 4.224, 12.242], [1.685, 7.072, 7.659], [0.053, 6.23, 5.921], [9.991, 10.393, 6.048], [1.025, 9.971, 6.273], [5.14, 4.902, 12.612], [6.66, 10.376, 8.51], [6.28, 5.552, 6.345], [3.852, 8.416, 7.314], [5.303, 1.534, 5.257], [3.381, 3.003, 6.105], [5.571, 2.79, 7.684], [1.128, 8.597, 5.445], [1.222, 4.861, 16.358], [5.718, 0.02, 5.705], [2.946, 6.941, 5.354], [1.203, 5.331, 20.123], [8.053, 9.485, 18.446], [6.396, 9.204, 22.049], [6.364, 5.18, 18.242], [9.094, 0.67, 18.017], [6.393, 3.957, 22.05], [6.33, 8.039, 17.864], [8.146, 3.631, 23.861], [8.146, 8.883, 23.862], [4.644, 5.072, 22.344], [4.757, 7.873, 20.017], [1.006, 0.077, 19.931], [9.862, 1.542, 19.728], [9.894, 9.205, 22.046], [1.152, 1.189, 23.809], [8.144, 10.32, 22.336], [1.166, 4.095, 18.407], [2.794, 1.383, 19.659], [8.158, 4.103, 18.442], [9.898, 1.231, 21.855], [4.646, 1.189, 23.808], [2.892, 3.958, 22.051], [4.71, 4.785, 15.922], [6.3, 0.059, 18.419], [4.646, 10.319, 22.337], [4.755, 1.969, 16.537], [1.143, 3.629, 23.869], [1.264, 2.658, 19.977], [8.066, 7.906, 19.846], [6.395, 6.482, 21.859], [2.894, 7.735, 23.441], [8.21, 5.398, 20.155], [2.894, 2.482, 23.436], [4.965, 3.653, 17.587], [9.895, 2.485, 23.437], [3.142, 5.017, 18.238], [1.448, 9.073, 18.125], [1.14, 8.882, 23.863], [1.145, 5.07, 22.343], [9.864, 6.906, 19.843], [8.094, 2.685, 20.023], [2.897, 1.235, 21.849], [8.174, 0.092, 20.235], [3.05, 6.518, 19.765], [4.64, 3.629, 23.865], [6.368, 6.584, 19.725], [4.69, 9.306, 18.615], [9.898, 3.954, 22.05], [8.138, 1.192, 23.806], [1.257, 7.614, 16.548], [1.151, 6.442, 23.813], [1.144, 10.321, 22.336], [9.78, 8.291, 18.005], [2.899, 6.485, 21.856], [2.893, 9.21, 22.054], [9.894, 6.481, 21.859], [8.147, 6.441, 23.814], [1.21, 7.807, 19.747], [6.365, 1.553, 19.747], [6.393, 1.232, 21.85], [4.646, 8.879, 23.862], [6.396, 7.733, 23.441], [9.939, 3.084, 18.323], [0.764, 10.37, 16.792], [9.895, 7.737, 23.438], [4.691, 5.391, 20.294], [4.584, 0.123, 20.251], [6.393, 2.484, 23.434], [8.147, 5.071, 22.341], [4.645, 6.438, 23.818], [3.017, 10.38, 18.251], [6.78, 2.651, 17.929], [7.245, 9.449, 11.692], [2.665, 0.897, 15.09], [10.006, 4.369, 15.016], [4.523, 2.552, 19.358], [9.248, 6.452, 15.482], [4.351, 0.676, 15.501], [7.669, 9.657, 16.263], [6.064, 7.217, 15.035], [9.939, 5.723, 18.153], [10.491, 2.163, 15.471], [10.305, 6.86, 12.583], [8.413, 3.903, 16.351], [3.023, 6.137, 16.365], [5.31, 0.623, 14.028], [1.389, 1.377, 16.237], [8.333, 1.633, 16.16], [3.24, 7.769, 18.029], [4.777, 9.557, 16.256], [6.403, 5.038, 14.339], [6.328, 8.541, 16.065], [10.159, 6.962, 16.787], [2.089, 2.349, 17.587]]}, "structure_after_r2SCAN": {"cell_angstrom": [10.5, 10.5, 29.0], "elements": "O Si O Si O O O O O O Si O Si O O O O Si O Si O O O Si O O Si O O O O Si Si Si O O Si O Si O O O O O O O Si Si Si O Si O Si Si O Si O O O O Si O Si Si O O O O O O Si O O Hf O O O O O O O Hf O O Hf O O Hf Hf Hf Hf O O O O O Hf O O O O O Hf O Hf Hf Hf O Hf O Hf Hf O O O Hf O Hf Hf O O O O Hf O O O O O O Hf O O Hf O O Hf O O Hf Hf O O O O O Dy O O Ge O O O O O O Dy O Ge Dy O O Dy Ge Ge O", "tags": "1000110001011011010110111001100111110001110011100010011110000100000001001121121222111222111222112121122121211221121121122122122221122211211222111111111111111111111111", "positions_angstrom": [[1.243, 3.908, 9.586], [8.499, 0.38, 6.354], [6.005, 5.307, 7.946], [9.253, 5.872, 6.889], [6.408, 2.155, 11.916], [7.075, 3.442, 9.711], [2.183, 1.842, 8.135], [8.112, 10.235, 7.797], [0.698, 2.908, 6.215], [6.234, 9.006, 9.24], [9.8, 2.844, 7.062], [9.374, 5.511, 10.437], [1.017, 2.304, 9.173], [5.594, 0.103, 7.328], [2.935, 3.705, 11.795], [8.617, 1.218, 10.953], [1.512, 9.627, 7.804], [6.446, 8.45, 10.732], [10.091, 1.973, 8.398], [8.995, 6.95, 9.772], [4.588, 4.262, 9.894], [7.318, 10.379, 5.342], [6.441, 1.007, 9.592], [4.127, 4.766, 11.39], [8.096, 0.673, 13.422], [7.854, 5.862, 6.057], [1.434, 7.113, 6.04], [9.968, 9.583, 12.226], [2.974, 8.397, 9.69], [1.994, 0.681, 5.774], [9.397, 4.352, 7.428], [0.298, 8.228, 11.731], [8.588, 10.44, 12.021], [1.476, 3.478, 11.166], [6.907, 2.657, 14.472], [4.941, 8.183, 11.386], [5.011, 2.874, 6.139], [5.503, 6.865, 5.839], [4.252, 7.87, 5.847], [7.523, 7.236, 10.454], [1.947, 8.325, 11.919], [1.161, 1.88, 10.767], [9.069, 6.907, 8.153], [4.816, 9.271, 5.131], [10.172, 8.013, 10.222], [3.299, 6.181, 11.202], [6.638, 1.536, 13.386], [2.5, 8.381, 8.195], [2.096, 2.129, 6.53], [8.59, 2.023, 6.332], [3.333, 7.786, 11.121], [5.71, 4.23, 5.558], [5.738, 3.947, 8.823], [9.728, 5.393, 12.004], [8.638, 4.857, 13.039], [7.223, 2.033, 10.527], [0.424, 4.226, 12.185], [1.685, 7.072, 7.659], [0.053, 6.23, 5.921], [9.991, 10.393, 6.048], [1.025, 9.971, 6.273], [5.255, 4.898, 12.491], [6.66, 10.376, 8.51], [6.28, 5.552, 6.345], [3.852, 8.416, 7.314], [5.303, 1.534, 5.257], [3.381, 3.003, 6.105], [5.571, 2.79, 7.684], [1.128, 8.597, 5.445], [1.408, 4.706, 16.013], [5.718, 0.02, 5.705], [2.946, 6.941, 5.354], [1.379, 5.188, 19.761], [8.246, 9.343, 18.097], [6.592, 9.065, 21.676], [6.566, 5.046, 17.886], [9.288, 0.521, 17.667], [6.59, 3.818, 21.677], [6.523, 7.895, 17.504], [8.343, 3.492, 23.488], [8.342, 8.743, 23.489], [4.84, 4.932, 21.97], [4.948, 7.728, 19.656], [1.198, -0.071, 19.557], [10.05, 1.401, 19.369], [10.091, 9.066, 21.672], [1.349, 1.05, 23.435], [8.341, 10.181, 21.962], [1.34, 3.945, 18.055], [2.979, 1.244, 19.289], [8.341, 3.954, 18.104], [10.094, 1.091, 21.481], [4.843, 1.05, 23.435], [3.088, 3.819, 21.678], [4.888, 4.671, 15.637], [6.493, -0.09, 18.065], [4.842, 10.18, 21.963], [4.829, 1.827, 16.286], [1.339, 3.49, 23.496], [1.456, 2.518, 19.629], [8.254, 7.762, 19.488], [6.591, 6.342, 21.486], [3.091, 7.596, 23.067], [8.417, 5.257, 19.789], [3.09, 2.343, 23.062], [5.141, 3.527, 17.278], [10.092, 2.345, 23.063], [3.306, 4.867, 17.882], [1.641, 8.934, 17.77], [1.337, 8.743, 23.49], [1.341, 4.93, 21.97], [10.059, 6.763, 19.481], [8.28, 2.535, 19.674], [3.094, 1.096, 21.475], [8.37, -0.055, 19.873], [3.237, 6.371, 19.394], [4.837, 3.49, 23.491], [6.563, 6.451, 19.36], [4.876, 9.16, 18.257], [10.094, 3.815, 21.676], [8.334, 1.053, 23.433], [1.432, 7.47, 16.186], [1.347, 6.302, 23.439], [1.34, 10.182, 21.962], [9.971, 8.155, 17.666], [3.096, 6.346, 21.483], [3.09, 9.07, 21.68], [10.091, 6.342, 21.486], [8.343, 6.302, 23.441], [1.409, 7.659, 19.385], [6.545, 1.406, 19.383], [6.589, 1.092, 21.477], [4.842, 8.739, 23.489], [6.592, 7.594, 23.067], [10.117, 2.938, 17.974], [0.925, 10.199, 16.428], [10.092, 7.598, 23.065], [4.885, 5.242, 19.911], [4.775, -0.016, 19.877], [6.589, 2.344, 23.06], [8.343, 4.932, 21.968], [4.841, 6.299, 23.445], [3.207, 10.233, 17.884], [6.952, 2.508, 17.584], [7.312, 9.491, 11.645], [2.808, 0.739, 14.745], [10.191, 4.225, 14.728], [4.699, 2.423, 19.035], [9.394, 6.317, 15.162], [4.472, 0.537, 15.236], [7.864, 9.528, 15.917], [6.253, 7.13, 14.687], [10.142, 5.585, 17.79], [10.645, 2.022, 15.136], [10.371, 6.834, 12.483], [8.603, 3.774, 16.038], [3.176, 5.996, 16.009], [5.443, 0.516, 13.773], [1.531, 1.216, 15.888], [8.516, 1.499, 15.844], [3.428, 7.616, 17.665], [4.952, 9.42, 15.944], [6.594, 4.962, 14.171], [6.512, 8.437, 15.727], [10.333, 6.841, 16.44], [2.218, 2.176, 17.244]]}, "notes_on_the_results": {"known_limit": "Where our DFT code holds a lanthanide's 4f shell in the core, it uses pslibrary's PAW files with an added f projector. That projector was set by agreement with VASP, so a repeat in VASP isn't wholly independent. "}, "run_times": ["melt and quench of 2 cells with the learned potential PET-MAD, 64 runs (166 atoms): 1,964 to 5,375 s each on 4 vCPUs (AMD EPYC, Intel Xeon).", "r²SCAN relaxation in our DFT code, 128 runs (166 atoms): 105 to 1,311 s each on 16 vCPUs (AMD EPYC, Intel Xeon).", "HSE06 single point in our DFT code, 4 runs (166 atoms): 472 to 553 s each on 16 vCPUs (AMD EPYC)."]}